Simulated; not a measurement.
{"formula": "Ba2SrMgIn2", "space_group": "Pmc2_1", "property": "electric field gradients and quadrupole couplings", "method": {"name": "r²SCAN", "program": "dft", "known_error": "In our tests on 74 crystals, 83 quadrupole couplings of various elements lay typically 10% from the measured ones, and within 25% four times in five, though small ones can be far off."}, "notes": ["The gradients are for atoms at rest. Vzz is the tensor's principal value of largest size. A coupling is the size of eQVzz/h, for the isotope's tabulated quadrupole moment Q (Stone, IAEA, INDC(NDS)-0833, 2021). A site's number counts its element's sites in the structure's order.", "Spin–orbit coupling is left out, which can move the gradients at and beside In. In our tests it moved some heavy elements' by next to nothing, and Bi's in Bi₂Se₃ by over half."], "caution": "Some of these results are doubtful; see the notes after them.", "structure": {"cell": {"a": 5.396, "b": 9.57, "c": 8.753}, "sites": [["Ba", "2a", 0, 0.1586, 0], ["Ba", "2b", 0.5, 0.121, 0.3468], ["Sr", "2a", 0, 0.466, 0.34], ["Mg", "2b", 0.5, 0.3093, 0.7201], ["In", "2a", 0, 0.1963, 0.6063], ["In", "2b", 0.5, 0.403, 0.0646]], "relaxed_in": "r²SCAN", "starting_structure": "a calculated one from the Alexandria database"}, "values": {"sites": {"Ba1": {"Vzz_1e21_V_per_m2": 3.53, "asymmetry": 0.95, "isotope": "137Ba", "quadrupole_coupling_size_MHz": 20.2, "highest_NQR_line_MHz": 11.5}, "Ba2": {"Vzz_1e21_V_per_m2": 4.79, "asymmetry": 0.02, "isotope": "137Ba", "quadrupole_coupling_size_MHz": 27.3, "highest_NQR_line_MHz": 13.7}, "Sr": {"Vzz_1e21_V_per_m2": 3.77, "asymmetry": 0.16, "isotope": "87Sr", "quadrupole_coupling_size_MHz": 27.8, "highest_NQR_line_MHz": 4.63}, "Mg": {"Vzz_1e21_V_per_m2": -0.56, "asymmetry": 0.53, "isotope": "25Mg", "quadrupole_coupling_size_MHz": 2.7, "highest_NQR_line_MHz": 0.77}, "In1": {"Vzz_1e21_V_per_m2": 7.6, "asymmetry": 0.7, "Vzz_axis": "at 75° to its shortest bond (to Mg)", "isotope": "115In", "quadrupole_coupling_size_MHz": 142, "highest_NQR_line_MHz": 22.7}, "In2": {"Vzz_1e21_V_per_m2": 6.18, "asymmetry": 0.95, "Vzz_axis": "at 35° to its shortest bond (to Mg)", "isotope": "115In", "quadrupole_coupling_size_MHz": 115, "highest_NQR_line_MHz": 17.8}}}, "ground_state": {"method": "r²SCAN", "program": "dft", "energy_above_hull_meV_per_atom": 69, "magnetic_order": "none"}, "notes_on_the_results": {"notes": ["By Löwdin's projections, In1's p orbital along the axis of Vzz holds 0.80 electrons, and the two across it 0.93 each on average; In2's p orbital along the axis of Vzz holds 0.83 electrons, and the two across it 0.91 each on average. These counts move charge from anions to cations, so they compare only between sites with like neighbours, and to about 0.03 electron. In our tests an imbalance of under 0.2 electron followed the gradient poorly.", "At Ba1, Ba2, Sr and Mg, a coarser mesh of k-points may change the gradient by up to a quarter, or by 0.04 × 10²¹ V/m² where it is small.", "Where the asymmetry is near 1, Vzz's sign and axis say little.", "The remaining notes are on the crystal's structure and ground state.", "Started from a learned potential's guess instead, DFT relaxes the crystal into another form, with space group Pmc2_1 and 37.60 Å³ per atom, which is 3 meV per atom lower."]}, "run_times": {"this_property": ["r²SCAN single point with electric field gradients, 2 runs (12 atoms): 23 s (224 k-points) and 31 s (450 k-points) on 16 vCPUs (AMD EPYC).", "r²SCAN single point (12 atoms, 224 k-points): 30 s on 16 vCPUs (AMD EPYC).", "Together these used 22 vCPU-minutes."]}}